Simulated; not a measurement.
{"formula": "BaRuGaP", "space_group": "P4/nmm", "property": "electric field gradients and quadrupole couplings", "method": {"name": "r²SCAN", "program": "dft", "known_error": "In our tests on 74 crystals, 83 quadrupole couplings of various elements lay typically 10% from the measured ones, and within 25% four times in five, though small ones can be far off."}, "caution": "Some of these results are doubtful; see the notes after them.", "structure": {"origin_choice": 2, "cell": {"a": 3.998, "c": 12.065}, "sites": [["Ba", "2c", 0.25, 0.25, 0.2438], ["Ru", "2a", 0.75, 0.25, 0], ["Ga", "2b", 0.75, 0.25, 0.5], ["P", "2c", 0.25, 0.25, 0.903]], "relaxed_in": "r²SCAN", "starting_structure": "a calculated one from the Alexandria database"}, "values": {"sites": null}, "ground_state": {"method": "r²SCAN", "program": "dft", "energy_above_hull_meV_per_atom": 123, "magnetic_order": "none"}, "notes_on_the_results": {"notes": ["The gradients are for atoms at rest. Vzz is the tensor's principal value of largest size, in 10²¹ V/m², and η its asymmetry. C_Q is the size of eQVzz/h, for ⁶⁹Ga, which has spin 3/2 and Q = +171 mb (Stone, IAEA, INDC(NDS)-0833, 2021). None is given as a value, since a gradient at Ga didn't settle.", "The gradient at Ga didn't settle, since its Vzz of about −0.96 changes by 0.37 on a coarser mesh of k-points.", "Vzz at other sites: Ba −16.8, Ru +6.01, P −1.70.", "At another element's site that isn't called unsure, a coarser mesh of k-points may change the gradient by up to a quarter, or by 0.04 × 10²¹ V/m² where it is small."]}, "run_times": {"this_property": ["r²SCAN single point with electric field gradients (8 atoms, 2,048 k-points): 15 s on 16 vCPUs (AMD EPYC).", "r²SCAN single point with electric field gradients (8 atoms, 968 k-points): 26 s on 4 vCPUs (Intel Xeon).", "Together these used 5.7 vCPU-minutes."]}}